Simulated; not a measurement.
{"formula": "RbAgTiF6", "space_group": "P312", "property": "refractive index and optical absorption", "method": {"name": "r²SCAN by independent particles, moved to HSE06's gap, without excitons, local fields, phonons or spin–orbit coupling", "program": "dft", "known_error": "In our tests on 54 crystals with direct gaps over 1.2 eV, it missed the refractive index measured below the gap by 3% on average, while Abbe numbers were about a quarter too high, and absorption near the edge was often only half the measured."}, "notes": ["The onsets rest on HSE06's gap, which is too narrow in such halides, and leave out excitons, which lower a real edge and so take back part of that error. In our tests on five, that gap lay from 1.5 eV under the measured edge of absorption to 0.3 above it.", "The remaining notes are on the crystal's structure and ground state.", "r²SCAN puts Cu's and Ag's filled d levels too high, so such a compound's gap is typically 1 to 2 eV too narrow, and can close."], "caution": "Some of these results are doubtful; see the notes after them.", "values": {"refractive_index_at_long_wavelengths": 1.49, "electronic_permittivity": 2.21, "refractive_index_at_589_nm": 1.5, "refractive_index_at_589_nm_by_polarisation": {"across c": 1.52, "along c": 1.48}, "birefringence_at_long_wavelengths": 0.03, "birefringence_at_589_nm": 0.036, "abbe_number": 44, "onset_of_direct_absorption_at_1_per_μm_eV": 4.67, "onset_above_band_gap_eV": 0.01, "onset_of_direct_absorption_at_10_per_μm_eV": 4.73, "direct_absorption_at_589_nm_per_μm": 0, "efficiency_of_an_ideal_solar_cell_0.5_μm_thick_by_direct_absorption_percent": 0.0}, "structure": {"cell": {"a": 5.962, "c": 5.478}, "sites": [["Rb", "1a", 0, 0, 0], ["Ag", "1d", "1/3", "2/3", 0.5], ["Ti", "1f", "2/3", "1/3", 0.5], ["F", "6l", 0.4134, 0.0693, 0.6951]], "relaxed_in": "r²SCAN", "starting_structure": "a calculated one from the Alexandria database"}, "ground_state": {"method": "r²SCAN", "program": "dft", "energy_above_hull_meV_per_atom": 33, "magnetic_order": "none"}, "notes_on_the_results": {"notes": ["Every transition is moved up by 1.68 eV, which makes the least direct gap 4.67 eV, as in HSE06. That is also its band gap, to within 0.02 eV.", "The transition across r²SCAN's least direct gap, at Γ, is weak: its Kane energy 2|p|²/m is 0.08 eV, as a mean over polarisations (0.12 across c and 0.00 along c). That is summed over the 2 transitions within about 0.03 eV of the lowest. No transition at that point up to 3.0 eV higher has a mean Kane energy of 1 eV. But absorption is strong just above that gap, so the transition across the least direct gap doesn't describe the edge.", "Some polarisation reaches 1 per μm at 4.67 eV, and at 4.79 eV all of them do, a spread of 0.12 eV. By axis, it is first reached at 4.67 eV across c and 4.79 eV along c.", "Up to 12 eV, the mean ε₂, smoothed by 0.1 eV, has 6 peaks, of which the lowest in energy and the most prominent are 0.93 at 4.8 eV, 4.4 at 8.0 eV, 3.3 at 10.5 eV and 3.3 at 11.5 eV.", "Spin–orbit coupling, which is left out, narrows the least direct gap by 0.12 eV, and may move the onsets by as much.", "The remaining notes are on the crystal's structure and ground state.", "The crystal's relaxation began in space group C2 with 9 atoms in the primitive cell, and ended within 0.03 Å of the higher symmetry of space group P312."]}, "run_times": {"this_property": ["HSE06 single point with band energies (9 atoms, 64 k-points, bands at 1 k-point): 21 s on 16 vCPUs (Intel Xeon).", "r²SCAN single point with independent-particle optics (9 atoms, 90 k-points, 80 bands, k·p interpolation between the k-points): 80 s on 4 vCPUs (Intel Xeon).", "r²SCAN single point with independent-particle optics (9 atoms, 90 k-points, 1 k-point for the optics, 22 empty bands): 22 s on 4 vCPUs (Intel Xeon).", "Together these used 12 vCPU-minutes."]}}